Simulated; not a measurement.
{"formula": "PbCo2(HPO4)(PO4)(OH)·H2O", "space_group": "P2_1/m", "property": "a calculation that gave no result", "of": {"calculation": "magnetocrystalline anisotropy", "settings": {"functional": "r2SCAN", "self-consistent": false}}, "method": {"name": "magnetocrystalline anisotropy, for the crystal as relaxed in r²SCAN+U (U = 2.3 eV on Co)", "program": "dft"}, "notes": ["The remaining notes are on the crystal's structure and ground state.", "In our tests on oxides, the gap in r²SCAN with a U missed measured ones by 0.5 eV on average, and was about as often too wide as too narrow.", "r²SCAN+U can choose the wrong magnetic order, or give one to a crystal that really has none."], "caution": "The crystal's structure or ground state is in some doubt; see the notes after the results.", "structure": {"cell": {"a": 7.45, "b": 6.302, "c": 8.927, "beta": 114.03}, "sites": [["Pb", "2e", 0.4905, 0.25, 0.2651], ["Co", "2a", 0, 0, 0], ["Co", "2c", 0, 0, 0.5], ["H", "2e", 0.0521, 0.25, 0.2849], ["H", "2e", 0.2531, 0.25, 0.4623], ["H", "2e", 0.589, 0.25, 0.8825], ["H", "2e", 0.8075, 0.25, 0.1087], ["P", "2e", 0.2741, 0.25, 0.8248], ["P", "2e", 0.7106, 0.25, 0.6614], ["O", "2e", 0.1078, 0.25, 0.4123], ["O", "2e", 0.1793, 0.25, 0.9485], ["O", "2e", 0.4961, 0.25, 0.5347], ["O", "2e", 0.5052, 0.25, 0.9424], ["O", "2e", 0.842, 0.25, 0.5634], ["O", "2e", 0.9361, 0.25, 0.1075], ["O", "4f", 0.2341, 0.0472, 0.7229], ["O", "4f", 0.2509, 0.5525, 0.2265]], "relaxed_in": "r²SCAN+U (U = 2.3 eV on Co)", "starting_structure": "a measured one from the Crystallography Open Database"}, "ground_state": {"method": "r²SCAN+U", "program": "dft", "energy_above_hull_meV_per_atom": 0, "magnetic_order": "ferrimagnetic", "kind_of_order_is_decided_in_this_method": false}, "notes_on_the_results": {"notes": ["The anisotropy is not settled, since the spins' response to spin–orbit coupling comes out unstable. An unstable response may be the method's fault, or the calculated collinear order may be no minimum.", "The remaining notes are on the crystal's structure and ground state.", "The magnetic order is undecided, since the lowest states are too close to rank with confidence."]}, "run_times": {"this_calculation": ["r²SCAN single point with force-theorem magnetic anisotropy, stopped by an error, 3 runs (38 atoms, 30 k-points, spin-polarised): 3.5 to 4.5 min each on 16 vCPUs (AMD EPYC), summing to 12 min."]}}